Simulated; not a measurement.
{"formula": "Li4ZnCl6", "space_group": "Cc", "property": "spin–orbit splittings at the band edges", "method": {"name": "r²SCAN with spin–orbit coupling", "program": "dft", "known_error": "In our tests on 11 semiconductors with no atom heavier than tellurium, r²SCAN's split-off energies were typically 5% under the measured ones (in Carrier and Wei, arXiv:cond-mat/0403409), while its gaps are usually too narrow, and its spin splittings have had only one test against measurement (Sakano et al., arXiv:1205.3005)."}, "notes": ["The bands, and so the gap, were made self-consistent with spin–orbit coupling, with no atom moved.", "The remaining notes are on the crystal's structure and ground state.", "The gap of a halide in r²SCAN is typically 25 to 35% too narrow, by our tests."], "structure": {"cell": {"a": 11.684, "b": 7.05, "c": 12.239, "beta": 107.24}, "sites": [["Li", "4a", 0, 0.0441, 0], ["Li", "4a", 0.1508, 0.3852, 0.5321], ["Li", "4a", 0.1723, 0.1569, 0.8286], ["Li", "4a", 0.3366, 0.2431, 0.1728], ["Zn", "4a", 0.4105, 0.2732, 0.7551], ["Cl", "4a", 0.0328, 0.2164, 0.6403], ["Cl", "4a", 0.0948, 0.1611, 0.3704], ["Cl", "4a", 0.1615, 0.2769, 0.0108], ["Cl", "4a", 0.3003, 0.4913, 0.3012], ["Cl", "4a", 0.3508, -0.0015, 0.8142], ["Cl", "4a", 0.3612, 0.2674, 0.5653]], "relaxed_in": "r²SCAN", "starting_structure": "a calculated one from the Alexandria database"}, "values": {"r²SCAN_gap_without_the_coupling_eV": 5.72, "r²SCAN_gap_with_the_coupling_eV": 5.69, "valence_top_at": "Γ", "conduction_bottom_at": "Γ", "valence_spin_splitting_meV": 0, "valence_spin_splitting_coefficient_α_eV_Å": 0.06, "conduction_spin_splitting_meV": 0, "conduction_spin_splitting_coefficient_α_eV_Å": "under 0.05"}, "ground_state": {"method": "r²SCAN", "program": "dft", "energy_above_hull_meV_per_atom": 41, "magnetic_order": "none"}, "notes_on_the_results": {"notes": ["Without the coupling, neither edge is a threefold level that lies clear of the other bands, so no split-off energy is given.", "Spins at the valence edge: the band's two branches lie within 1 meV of each other. Near Γ they part by 2αk, with a linear coefficient α of 0.06 eV Å along [0 1 0] and next to nothing across it. The spins keep mostly to one axis, roughly along [3 0 2]. Their component along it makes up 100% of their squared length, with each direction of k weighted by its splitting squared. But the spin–orbit field that splits the branches keeps less to one axis than the spins do, since they follow it more fully along some axes than along others. The field's share, which is the largest α² over the sum of α² along α's three principal axes, is 94%, and counts as the overall share. Rashba's pattern makes up 50% of the spins' squared length, with the same weights.", "Spins at the conduction edge: the band's two branches lie within 1 meV of each other. Near Γ they have no splitting that is linear in k, or one with a coefficient under 0.05 eV Å. The fit gives about 0.005, which is too small to be resolved here."]}, "run_times": {"this_property": ["r²SCAN+SOC single point with band energies (22 atoms, 24 k-points, with a search for the band edges over many further k-points): 2.5 min on 16 vCPUs (Intel Xeon)."]}}